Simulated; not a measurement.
{"formula": "SrPt5Ge2", "space_group": "Immm", "property": "plasma frequency and Fermi velocity", "method": {"name": "r²SCAN", "program": "The DFT code and BoltzTraP2 26.3.1", "known_error": "In our tests on 28 metals, its plasma frequencies missed the measured ones by 13% in the median and were mostly too high, most of all in the magnets Fe and FeSn, at 1.7 and 2.6 times the measured."}, "notes": ["BoltzTraP2 interpolated the bands from 268 irreducible k-points. The sums over the Fermi surface are at 300 K, without spin–orbit coupling. The plasma frequency is Drude's, unscreened. All electrons are taken to have one mean free path λ, which isn't calculated. Correlations that make electrons heavier are left out."], "structure": {"cell": {"a": 3.992, "b": 7.198, "c": 9.881}, "sites": [["Sr", "2a", 0, 0, 0], ["Pt", "2d", 0.5, 0, 0.5], ["Pt", "8l", 0, 0.1948, 0.3524], ["Ge", "4j", 0.5, 0, 0.2514]], "relaxed_in": "r²SCAN", "starting_structure": "a calculated one from the Alexandria database"}, "values": {"plasma_frequency_eV": 3.77, "rms_fermi_velocity_1e5_m_per_s": 5.67, "resistivity_times_mean_free_path_1e-16_ohm_m2": 20.4, "lowest_plasma_frequency_eV": 2.94, "highest_plasma_frequency_eV": 4.82, "resistivity_times_mean_free_path_along_best_axis_1e-16_ohm_m2": 12.7, "resistivity_times_mean_free_path_along_worst_axis_1e-16_ohm_m2": 33.8}, "ground_state": {"method": "r²SCAN", "program": "dft", "energy_above_hull_meV_per_atom": 6, "magnetic_order": "none"}, "notes_on_the_results": {"notes": ["The plasma frequency is 4.82 eV along b, 3.28 along a and 2.94 along c, with a root mean square of 3.77. On their own k-mesh, these sums have 0.30 states per eV and atom at the Fermi level.", "The resistivity times λ is 12.7 × 10⁻¹⁶ Ω m² along b, 25.9 along a and 33.8 along c, with a harmonic mean of 20.4."]}, "run_times": {"this_property": ["r²SCAN single point with band energies (8 atoms, 320 k-points, bands at 98 k-points): 20 s on 4 vCPUs (AMD EPYC).", "r²SCAN single point with band energies, 2 runs (8 atoms, 320 k-points): 10 s (bands at 268 k-points) and 16 s (bands at 320 k-points) on 16 vCPUs (AMD EPYC).", "BoltzTraP2, band interpolation and Boltzmann transport, 2 runs (8 atoms, 5 bands): 6 s (98 irreducible k-points) and 6 s (268 irreducible k-points) on 4 vCPUs (AMD EPYC).", "Together these used 9.1 vCPU-minutes."]}}